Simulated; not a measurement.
{"formula": "Gd2CuO4", "space_group": "Cmce", "property": "lattice thermal conductivity", "of": {"temperature_K": 600}, "method": {"name": "the phonons' Boltzmann equation with three-phonon, four-phonon and isotope scattering but none by spins, and wave-like tunnelling between branches, on forces from r²SCAN", "program": "The DFT code, phono3py 4.13 and FourPhonon 1.3, with our own scripts for the force constants", "known_error": "In our test of r²SCAN near 300 K on 7 crystals with such strongly damped phonons, it was typically a factor of 1.4 from the measured value, and mostly too low. None of those was a metal or a magnet, or held hydrogen."}, "notes": ["The crystal is taken as perfectly ordered, and any mixing of its elements on one kind of site, as in a solid solution, would usually lower the conductivity, and greatly if their masses differ widely.", "The conductivity is a mean over directions, for the perfect lattice as it is at 0 K, whether or not that survives to this temperature.", "The force constants were fitted to the forces in 100 randomly displaced supercells, with Born charges found by perturbation theory with PBEsol+U, on the crystal as relaxed in that, with a U of 7 eV on Cu.", "The strongest bonds set the cubic forces' share, which says little of a loosely held atom.", "The carriers' medians are weighted by the heat that each mode carries, and that of the free path needn't be the product of the other two. These medians follow whichever modes still carry the heat, so more scattering can raise them.", "Branches are counted from the lowest at each wavevector.", "The phonons' mesh has 486 wavevectors, and a listed mode's share of the heat is that of all its equivalent wavevectors together. The modes nearest Γ also stand for the longer waves that the mesh misses, so their shares, and those of the lowest frequencies, depend on the mesh. The four-phonon rates are sampled at random, so the lifetime and share of a mode that is scattered mostly that way can be far off.", "Tunnelling between branches is in the conductivity, and is left out of the shares of the heat and of the medians.", "The grains' walls are taken to scatter every phonon. The values by axis within one grain have the bulk crystal's tunnelling.", "The heat capacity and the diffusivity too are the vibrations' alone.", "Wavevectors q are in the reciprocal axes of the conventional cell.", "The remaining notes are on the crystal's structure and ground state.", "r²SCAN can choose the wrong magnetic order, or give one to a crystal that really has none."], "caution": "Some of these results are doubtful; see the notes after them.", "structure": {"cell": {"a": 11.949, "b": 5.494, "c": 5.493}, "sites": [["Gd", "8d", 0.3487, 0, 0], ["Cu", "4a", 0, 0, 0], ["O", "8e", 0.25, 0.2428, 0.25], ["O", "8f", 0, 0.2193, 0.7198]], "relaxed_in": "r²SCAN", "starting_structure": "a calculated one from the Open Quantum Materials Database"}, "values": {"conductivity_W_per_m_K": 3.4, "conductivity_by_axis_W_per_m_K": {"a": 2.4, "b": 3.6, "c": 4.1}, "isotopically_pure_conductivity_W_per_m_K": 3.4, "conductivity_in_100_nm_grains_W_per_m_K": 3.0, "conductivity_by_axis_within_one_100_nm_grain_W_per_m_K": {"a": 2.1, "b": 3.2, "c": 3.6}, "frequency_below_which_heat_is_carried_in_100_nm_grains_cm-1": {"50%": 82, "90%": 438}, "percent_of_heat_by_the_lowest_three_branches_in_100_nm_grains": 53, "lattice_thermal_diffusivity_mm2_per_s": 1.1, "isochoric_heat_capacity_MJ_per_m3_K": 3.05, "heat_carriers": {"median_free_path_nm": 5.9, "median_speed_km_per_s": 2.8, "median_lifetime_ps": 2.2, "percent_of_heat_capacity_that_carries_half_the_heat": 2.8}, "frequency_below_which_heat_is_carried_cm-1": {"50%": 71, "90%": 425}, "percent_of_heat_by_frequency_cm-1": {"0 to 50": 35, "50 to 100": 27, "100 to 150": 7, "150 to 200": 7, "200 to 250": 4, "250 to 300": 3, "300 to 350": 2, "350 to 400": 5, "400 to 450": 4, "450 to 500": 5, "over 500": 3}, "percent_of_heat_by_branch": {"1": 17, "2": 27, "3": 15, "4": 3, "5": 1, "6": 1, "7 to 42": 36}, "modes_that_carry_the_most_heat": [{"branch": 2, "at": "q = (0, 1/9, 1/9)", "equivalent_wavevectors": 4, "frequency_cm-1": 37, "speed_km_per_s": 3.7, "lifetime_ps": 28, "percent_of_heat": 3.6}, {"branch": 2, "at": "q = (1/3, 0, 1/9)", "equivalent_wavevectors": 4, "frequency_cm-1": 39, "speed_km_per_s": 3.6, "lifetime_ps": 15, "percent_of_heat": 2.4}, {"branch": 3, "at": "q = (0, 0, 1/9)", "equivalent_wavevectors": 2, "frequency_cm-1": 42, "speed_km_per_s": 5.9, "lifetime_ps": 12, "percent_of_heat": 2.2}, {"branch": 2, "at": "q = (1/3, 1/9, 0)", "equivalent_wavevectors": 4, "frequency_cm-1": 39, "speed_km_per_s": 3.7, "lifetime_ps": 13, "percent_of_heat": 2.1}, {"branch": 3, "at": "q = (0, 1/9, 0)", "equivalent_wavevectors": 2, "frequency_cm-1": 42, "speed_km_per_s": 6.0, "lifetime_ps": 11, "percent_of_heat": 2.0}, {"branch": 2, "at": "q = (1/3, 1/9, 1/9)", "equivalent_wavevectors": 8, "frequency_cm-1": 42, "speed_km_per_s": 2.9, "lifetime_ps": 12, "percent_of_heat": 2.0}, {"branch": 3, "at": "q = (1/3, 0, 0)", "equivalent_wavevectors": 2, "frequency_cm-1": 45, "speed_km_per_s": 4.5, "lifetime_ps": 8.2, "percent_of_heat": 1.3}, {"branch": 3, "at": "q = (0, 1/9, 1/9)", "equivalent_wavevectors": 4, "frequency_cm-1": 51, "speed_km_per_s": 4.8, "lifetime_ps": 4.9, "percent_of_heat": 1.1}], "heat_capacity_weighted_anharmonic_linewidth_percent_of_frequency": 5.4, "cubic_forces_at_classical_thermal_displacements_percent_of_harmonic": 22, "four_phonon_percent_of_heat_carrying_phonons_scattering": 20, "tunnelling_percent_of_conductivity": 16}, "ground_state": {"method": "r²SCAN", "program": "dft", "energy_above_hull_meV_per_atom": 0, "magnetic_order": "antiferromagnetic"}, "notes_on_the_results": {"notes": ["The forces are those of the antiferromagnetic state that was calculated, at 0 K. Its spins then have less symmetry than the crystal, so the fit averages the force constants over their domains, and misses the harmonic forces by 1.0%. Heat that the spins carry is left out, and so is their scattering of phonons. That scattering would lower the lattice's part, above all where the spins are disordered. In our test at 300 K, MnF₂, MnO and MnTe, and NiO and Fe₂O₃ with a U, came out at 0.7 to 1.4 times their measured conductivities, but Cr₂O₃ at 3.4 times.", "The conductivity would be 26% higher without four-phonon scattering, and 1% lower in the relaxation-time approximation.", "Our own correction for the longest sound waves, which phono3py's mesh samples poorly, gives 7% of the conductivity.", "Tunnelling isn't calculated again for the mean values without four-phonon scattering, with one isotope of each element and in grains, but is held at 0.55 W/(m K).", "By the fitted force constants, the lowest optical mode at Γ is 93 cm⁻¹, with 88% of its kinetic energy on Gd and 12% on O; and the lowest mode of the waves that double the cell, at the zone-boundary point q = (1, 0, 0), is 22 cm⁻¹, moving the atoms mostly along c, with 88% of its kinetic energy on Gd and 12% on O. Under 40 cm⁻¹ the fit can be off by tens of cm⁻¹, and can hide a weak instability.", "At 600 K its phonons are strongly damped. Heat then also shifts their frequencies, which is left out, and can change the value by a third or more.", "A separate calculation of its harmonic spectrum, by frozen waves, found no imaginary mode at its own wavevectors.", "The remaining notes are on the crystal's structure and ground state.", "Without a U, the gap in r²SCAN of a compound with moments on an open d shell can be several times too narrow."]}, "run_times": {"this_property": ["Drawing of randomly displaced supercells: 2 s on 4 vCPUs (AMD EPYC).", "r²SCAN single point, 104 runs (spin-polarised): from 21 s (42 atoms, 12 k-points) to 1.9 min (70 atoms, 2×2×2 k-mesh) on 16 vCPUs, summing to 77 min.", "PBEsol+U single point, 4 runs (14 atoms, spin-polarised): from 14 s (36 k-points, light settings) to 50 s (75 k-points) on 4 vCPUs (AMD EPYC), summing to 1.9 min.", "PBEsol+U single point, 2 runs (14 atoms, spin-polarised): 23 s (200 k-points) and 29 s (256 k-points) on 16 vCPUs (AMD EPYC).", "PBEsol+U search for the lowest filling of the orbitals, 2 runs (14 atoms, 3×3×3 k-mesh, spin-polarised, light settings): 19 to 20 s each on 4 vCPUs (AMD EPYC).", "PBEsol+U relaxation (14 atoms, 120 k-points, spin-polarised, 6 steps): 26 s on 16 vCPUs (AMD EPYC).", "PBEsol+U single point with band energies, 3 runs (14 atoms, 200 k-points, spin-polarised): from 20 s (bands at 10 k-points) to 42 s (bands at 200 k-points) on 16 vCPUs (AMD EPYC), summing to 84 s.", "PBEsol+U DFPT permittivity and Born charges with their ground state (14 atoms, 128 k-points, 512-point k-mesh for the field's response in a reduced basis, spin-polarised): 7.2 min on 16 vCPUs (AMD EPYC).", "phono3py and FourPhonon, phonon Boltzmann transport with three-phonon scattering and randomly sampled four-phonon processes, after a fit of force constants to given forces (14 atoms, 486 three-phonon q-points): 6.0 min on 16 vCPUs (AMD EPYC).", "Together these used 25 vCPU-hours."]}}